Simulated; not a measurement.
{"formula": "CuMnCr4Se8", "space_group": "F-43m", "property": "electric field gradients and quadrupole couplings", "method": {"name": "r²SCAN", "program": "dft", "known_error": "In our tests on 74 crystals, none a known magnet or with a U, 83 quadrupole couplings lay typically 10% from the measured ones, but small ones can be far off, and in four salts with nearly degenerate d orbitals Fe's Mössbauer splittings were mostly 1.6 to 3 times too large."}, "notes": ["The gradients are for atoms at rest. Vzz is the tensor's principal value of largest size. A coupling is the size of eQVzz/h, for the isotope's tabulated quadrupole moment Q (Stone, IAEA, INDC(NDS)-0833, 2021). A site's number counts its element's sites in the structure's order.", "The gradients are those of the magnetic state, whose order, uneven filling of the orbitals or slight distortion can give a site a gradient or an asymmetry that the structure's symmetry forbids. Where it makes a site's atoms differ, the largest is given. An NQR line leaves out the hyperfine field of that order, which would split it.", "The remaining notes are on the crystal's structure and ground state.", "Without a U, r²SCAN can turn an insulating sulfide or selenide with moments into a metal, as r²SCAN did GaV₄S₈ in our tests, though most such metals had no gap in HSE06 either.", "r²SCAN can give a metal moments that are too large, or that the real one lacks, and can choose the wrong order."], "caution": "Some of these results are doubtful; see the notes after them.", "structure": {"cell": {"a": 10.514}, "sites": [["Cu", "4a", 0, 0, 0], ["Mn", "4c", 0.25, 0.25, 0.25], ["Cr", "16e", 0.6271, 0.6271, 0.6271], ["Se", "16e", 0.3851, 0.3851, 0.3851], ["Se", "16e", 0.8675, 0.8675, 0.8675]], "relaxed_in": "r²SCAN", "starting_structure": "a guess, made by putting other elements into another crystal's structure, and relaxing or resizing it with learned potentials"}, "values": {"sites": {"Cu": {"Vzz_1e21_V_per_m2": 0.0}, "Mn": {"Vzz_1e21_V_per_m2": 0.0}, "Cr": {"Vzz_1e21_V_per_m2": -0.61, "asymmetry": 0.0, "Vzz_axis": "along ⟨111⟩", "isotope": "53Cr", "quadrupole_coupling_size_MHz": 2.23, "highest_NQR_line_MHz": 1.12}, "Se1": {"Vzz_1e21_V_per_m2": 1.67, "asymmetry": 0.0}, "Se2": {"Vzz_1e21_V_per_m2": 2.97, "asymmetry": 0.0}}}, "ground_state": {"method": "r²SCAN", "program": "dft", "energy_above_hull_meV_per_atom": 1, "magnetic_order": "ferromagnetic"}, "notes_on_the_results": {"notes": ["Among the atoms of Cr, Vzz lies along 4 different directions.", "By Löwdin's projections, Cr's d orbitals hold 4.73 electrons, and dxy + dx²−y² − (dxz + dyz)/2 − dz² is −0.03, with z along the axis of Vzz. These counts move charge from anions to cations, so they compare only between sites with like neighbours, and to about 0.03 electron. A positive imbalance makes Vzz more positive, but uneven p orbitals, which aren't counted, often outweigh it.", "At Se1 and Se2, a coarser mesh of k-points may change the gradient by up to a quarter, or by 0.04 × 10²¹ V/m² where it is small.", "The remaining notes are on the crystal's structure and ground state.", "The Mn ions lie on a symmetry axis and, by a rough count from the net moment, may have their d level partly filled, and no run started from a Jahn–Teller distortion that alternates from ion to ion. So r²SCAN could have missed a gap that needs such a distortion, or an order of the orbitals or charges.", "The ground state's Fermi level lies about 0.5 eV below a gap of about 0.5 eV, with 1 hole between them for every 14 atoms."]}, "run_times": {"this_property": ["r²SCAN single point with electric field gradients, 2 runs (14 atoms, spin-polarised): 40 s (7×7×7 k-mesh) and 77 s (9×9×9 k-mesh) on 16 vCPUs (AMD EPYC).", "r²SCAN single point (14 atoms, 7×7×7 k-mesh, spin-polarised): 44 s on 16 vCPUs (AMD EPYC).", "Together these used 43 vCPU-minutes."]}}